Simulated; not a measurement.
{"formula": "Mg2AsH", "space_group": "P2_1/m", "property": "refractive index and optical absorption", "method": {"name": "r²SCAN by independent particles, moved to HSE06's gap, without excitons, local fields, phonons or spin–orbit coupling", "program": "dft", "known_error": "In our tests on 54 crystals with direct gaps over 1.2 eV, it missed the refractive index measured below the gap by 3% on average, while Abbe numbers were about a quarter too high, and absorption near the edge was often only half the measured."}, "notes": ["The onsets share the error of HSE06's gap. In our tests on 150 semiconductors to which it gave 1 to 4 eV, HSE06 missed the measured gap by 0.3 eV on average, and was up to about 1 eV too narrow in ionic ones.", "Coordinates of k are in the reciprocal axes of the conventional cell.", "The remaining notes are on the crystal's structure and ground state.", "The gap in r²SCAN is typically 20 to 30% too narrow, by our tests."], "caution": "Some of these results are doubtful; see the notes after them.", "structure": {"cell": {"a": 6.194, "b": 4.147, "c": 7.052, "beta": 111.04}, "sites": [["Mg", "2e", 0.1741, 0.25, 0.1636], ["Mg", "2e", 0.7796, 0.25, 0.3755], ["As", "2e", 0.058, 0.25, 0.7659], ["H", "2e", 0.474, 0.25, 0.3246]], "relaxed_in": "r²SCAN", "starting_structure": "a calculated one from the Alexandria database"}, "values": {"refractive_index_at_long_wavelengths": 2.34, "electronic_permittivity": 5.49, "refractive_index_at_589_nm": 2.54, "refractive_index_at_589_nm_by_polarisation": {"perpendicular to the bc plane": 2.29, "along b": 2.65, "along c": 2.66}, "birefringence_at_long_wavelengths": 0.275, "birefringence_at_589_nm": 0.372, "abbe_number": null, "onset_of_direct_absorption_at_1_per_μm_eV": 2.8, "onset_above_band_gap_eV": 0.23, "onset_of_direct_absorption_at_10_per_μm_eV": 3.55, "direct_absorption_at_589_nm_per_μm": 0, "efficiency_of_an_ideal_solar_cell_0.5_μm_thick_by_direct_absorption_percent": 7.0}, "ground_state": {"method": "r²SCAN", "program": "dft", "energy_above_hull_meV_per_atom": 68, "magnetic_order": "none"}, "notes_on_the_results": {"notes": ["Every transition is moved up by 0.25 eV, which makes the least direct gap 2.67 eV, as in HSE06. The band gap in HSE06 is 2.57 eV, and without phonons nothing is absorbed between the two.", "The transition across r²SCAN's least direct gap, at a point near k = (0.39, 0, −0.07), is allowed: its Kane energy 2|p|²/m is 1.27 eV, as a mean over polarisations.", "Some polarisation reaches 1 per μm at 2.68 eV, and at 3.39 eV all of them do, a spread of 0.71 eV. The first polarisation lies along b and the last nearly perpendicular to the bc plane, 90° apart.", "Up to 10 eV, the mean ε₂, smoothed by 0.1 eV, has peaks of 12 at 4.4 eV and 9.7 at 5.9 eV.", "The mean index rises by 0.1822 from 656 to 486 nm, for an Abbe number of 8.4, which doesn't count, since the crystal absorbs at or near those wavelengths.", "Sunlight (AM1.5G) offers 5.4 mA/cm² above the band gap of 2.57 eV, of which a film 500 nm thick on a mirror, with no reflection at its front, absorbs 3.4 by direct transitions. With only the radiative loss of a perfect absorber with that gap, a film's efficiency would be 7.0%.", "Spin–orbit coupling, which is left out, narrows the band gap by 0.06 eV, and may move the onsets by as much.", "The remaining notes are on the crystal's structure and ground state.", "The crystal's relaxation moved far from the starting structure."]}, "run_times": {"this_property": ["HSE06 single point with band energies (8 atoms, 54 k-points, bands at 5 k-points): 14 s on 16 vCPUs (Intel Xeon).", "r²SCAN single point with independent-particle optics (8 atoms, 96 k-points, 24-point k-mesh for the optics, 69 bands, k·p interpolation between the k-points): 56 s on 4 vCPUs (Intel Xeon).", "r²SCAN single point with independent-particle optics (8 atoms, 96 k-points, 1 k-point for the optics, 14 empty bands): 11 s on 4 vCPUs (Intel Xeon).", "Together these used 8.2 vCPU-minutes."]}}